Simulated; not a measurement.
{"formula": "Rb3NaU3S8", "space_group": "R-3m", "property": "magnetic ground state among collinear orders", "method": {"name": "r²SCAN+rVV10", "program": "dft", "known_error": "On compounds of Ce, Yb and the actinides in our tests, it told rightly whether a magnet has a net moment or is an antiferromagnet in 29 of 41, and gave moments to 30 of 43 that have no magnetic order. Its competing phases and elements may have used any of our builds. Put on one zero, their energies agreed within 0.13 meV per atom in nine of ten, but about one magnetic run in fifty ended in another state."}, "notes": ["The moments are spins alone, and a site's is that within a sphere whose radius is about 0.4 of its atom's shortest bond.", "A label such as S1 counts that element's sites, in the structure's order.", "The values with spin–orbit coupling rest on a further run, with no atom moved and the spins started along c. All the others leave it out. A small change in an actinide's spin doesn't show that the coupling matters little.", "A partly filled 5f shell has several states in r²SCAN, and a calculation can end in one that is up to 0.1 eV per atom above the lowest, with another gap and another ranking of the magnetic orders.", "The moments on uranium are the spins alone, without the orbital moment, which opposes the spin and is usually as large or larger. The real moments on uranium, and their order, may be quite different, or they may vanish.", "r²SCAN puts the filled 5f levels of uranium too high and the empty ones too low, so the real gap may be much wider than r²SCAN's."], "caution": "Some of these results are doubtful; see the notes after them.", "structure": {"cell": {"a": 8.135, "c": 22.718}, "sites": [["Rb", "9d", 0.5, 0, 0.5], ["Na", "3a", 0, 0, 0], ["U", "9e", 0.5, 0, 0], ["S", "6c", 0, 0, 0.2682], ["S", "18h", 0.1558, 0.8442, 0.6034]], "relaxed_in": "r²SCAN+rVV10", "starting_structure": "a calculated one from the Alexandria database"}, "values": {"magnetic_order": "ferromagnetic", "kind_of_order_is_decided_in_this_method": false, "net_moment_μB_per_formula_unit": 6.0, "magnetisation_T": 0.16, "site_moments_μB": {"U": 1.92, "S1": -0.04, "S2": -0.07}, "with_spin_orbit": {"sizes_of_spin_moments_μB": {"U": 1.78}, "net_spin_moment_μB_per_formula_unit": 5.67}, "without_it_on_the_same_k_points": {"sizes_of_spin_moments_μB": {"U": 1.92}, "net_spin_moment_μB_per_formula_unit": 6.0}}, "ground_state": {"method": "r²SCAN+rVV10", "program": "dft", "energy_above_hull_meV_per_atom": 27}, "notes_on_the_results": {"notes": ["By their coarse meshes of k-points, the list's energies can be several meV off.", "The magnetic order is undecided, since the lowest states are too close to rank with confidence. One of them has opposed spins and no net moment, and the values are for another.", "This is the lowest state found from seven collinear starts. The list's distances and energies, per U, are from rougher runs with fewer k-points, on the structure relaxed from parallel spins. With the full k-points, and relaxed only where that promised a gain, the best other state lies within 0.1 meV per U of it. The list leaves out further states, from +42 up."]}}